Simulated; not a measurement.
{"material": "amorphous Ba₀.₅Ta₀.₅O₁.₂₇N₀.₃₂ on 4H-SiC", "family": "amorphous insulators on GaN and silicon carbide", "design": {"channel": "4H-SiC", "host": "Ba", "guest": "Ta", "share": 0.5, "nitrogen": 0.2}, "what": "one periodic stack of amorphous Ba₀.₅Ta₀.₅O₁.₂₇N₀.₃₂ and 4H-SiC(0001), with two interfaces", "formula": "Ba17Ta17C120H24N13O52Si120", "method": "Quenched from the melt with the learned potential PET-MAD, and partly relaxed in r²SCAN with the channel's inner planes held. The barriers use this stack's line-up, HSE06 edges for the channel, and dielectric-dependent PBE0 edges for the vibrating glass. The channel is two mirrored halves, whose backs are capped with hydrogen and face each other across a gap.", "check_against_measurements": {"summary": "Barriers for holes were compared with 18 photoemission values from three groups, mostly of simple oxides on GaN. A change of insulator within one group's values was 0.63 eV off, against 1.03 eV for predicting no change, but among the metal oxides alone it was hardly better than predicting no change. Barriers for electrons failed the same check (1.6 eV off, no better than no change), and oxynitrides, the interface's own dipole and the other properties are unchecked.", "properties": {"barrier for holes": {"bar": "missed, with an error in a change of 0.63 eV, where 0.5 was allowed and predicting no change gives 1.03", "least_change_taken_as_resolved": "0.65 eV"}}, "failed": {"barrier for electrons": "an error in a change of 1.63 eV, against a bar of 0.50 and 1.60 for predicting no change"}}, "known_limit": "Against 12 measured cases on GaN and SiC, ten of this method's conduction edges were within about 0.8 eV, as often high as low. MgO's was about 3 eV too low, and that of an oxide of Al and Ti 1.5 eV too high. So a change in the barrier for electrons between insulators was no better than predicting none.", "caveats": ["By our own rule, a cell is partly crystallised if its cations' strongest Bragg peak is over half a perfect crystal's. Glassy ones have 0.15 to 0.4 of it, and some lie between.", "The hybrid's gaps of these glasses can miss those of real films by about 2 eV either way. Silica's is 9.9 eV against a measured 8.9 (Afanas'ev and Stesmans, 2000), and MgO's barriers on GaN are 2.3 eV for holes and 0.1 for electrons, against a measured 1.2 and 2.8 (Supardan and colleagues, 2019)."], "quench_ps": 13.8, "partly_crystallised": false, "strongest_bragg_peak_of_the_cations": 0.216, "barriers_ev": {"electrons": 0.13, "holes": 1.798}, "r2scan_gap_at_one_k_point_ev": 1.119, "largest_force_left_ev_angstrom": 0.178, "structure_from_learned_potential": {"lattice_angstrom": [[9.228, 5.328, 0.0], [-9.228, 5.328, 0.0], [0.0, 0.0, 49.207]], "sites_fractional": [["Si", 0.0024, 0.5006, 0.559], ["Si", 0.1652, 0.829, 0.558], ["Si", 0.0021, 0.9992, 0.5594], ["Si", 0.1686, 0.3314, 0.5587], ["Si", 0.3287, 0.664, 0.5577], ["Si", 0.3347, 0.1655, 0.5589], ["Si", 0.4987, 0.5038, 0.5584], ["Si", 0.6687, 0.8377, 0.5583], ["Si", 0.4966, 0.9993, 0.5454], ["Si", 0.6638, 0.3369, 0.5468], ["Si", 0.8267, 0.6692, 0.5609], ["Si", 0.8315, 0.1688, 0.5589], ["C", 0.1646, 0.6649, 0.5439], ["C", 0.3299, 0.9995, 0.5435], ["C", 0.1685, 0.1651, 0.545], ["C", 0.3322, 0.4999, 0.5444], ["C", 0.4995, 0.8332, 0.5439], ["C", 0.4961, 0.3348, 0.5437], ["C", 0.6648, 0.6688, 0.5446], ["C", 0.8347, 0.0036, 0.5454], ["C", 0.6657, 0.1684, 0.5432], ["C", 0.8335, 0.5024, 0.5454], ["C", 0.9976, 0.8302, 0.5456], ["C", 0.9997, 0.3325, 0.5455], ["Si", 0.1657, 0.6654, 0.5062], ["Si", 0.3304, 0.9996, 0.5048], ["Si", 0.1665, 0.1662, 0.5067], ["Si", 0.3326, 0.4998, 0.5063], ["Si", 0.4998, 0.8313, 0.5049], ["Si", 0.4978, 0.3342, 0.505], ["Si", 0.667, 0.6677, 0.5066], ["Si", 0.8349, 0.0008, 0.5068], ["Si", 0.6681, 0.1672, 0.5039], ["Si", 0.835, 0.5027, 0.5057], ["Si", 0.9985, 0.8323, 0.507], ["Si", 0.0011, 0.3331, 0.5068], ["C", 0.1667, 0.5, 0.4931], ["C", 0.3333, 0.8333, 0.4931], ["C", 0.1667, 1.0, 0.4931], ["C", 0.3333, 0.3333, 0.4931], ["C", 0.5, 0.6667, 0.4931], ["C", 0.5, 0.1667, 0.4931], ["C", 0.6667, 0.5, 0.4931], ["C", 0.8333, 0.8333, 0.4931], ["C", 0.6667, 1.0, 0.4931], ["C", 0.8333, 0.3333, 0.4931], ["C", 0.0, 0.6667, 0.4931], ["C", 0.0, 0.1667, 0.4931], ["Si", 0.1667, 0.5, 0.4546], ["Si", 0.3333, 0.8333, 0.4546], ["Si", 0.1667, 1.0, 0.4546], ["Si", 0.3333, 0.3333, 0.4546], ["Si", 0.5, 0.6667, 0.4546], ["Si", 0.5, 0.1667, 0.4546], ["Si", 0.6667, 0.5, 0.4546], ["Si", 0.8333, 0.8333, 0.4546], ["Si", 0.6667, 1.0, 0.4546], ["Si", 0.8333, 0.3333, 0.4546], ["Si", 0.0, 0.6667, 0.4546], ["Si", 0.0, 0.1667, 0.4546], ["C", 0.1667, 0.6667, 0.4418], ["C", 0.3333, 0.0, 0.4418], ["C", 0.1667, 0.1667, 0.4418], ["C", 0.3333, 0.5, 0.4418], ["C", 0.5, 0.8333, 0.4418], ["C", 0.5, 0.3333, 0.4418], ["C", 0.6667, 0.6667, 0.4418], ["C", 0.8333, 0.0, 0.4418], ["C", 0.6667, 0.1667, 0.4418], ["C", 0.8333, 0.5, 0.4418], ["C", 0.0, 0.8333, 0.4418], ["C", 0.0, 0.3333, 0.4418], ["Si", 0.1667, 0.6667, 0.4034], ["Si", 0.3333, 0.0, 0.4034], ["Si", 0.1667, 0.1667, 0.4034], ["Si", 0.3333, 0.5, 0.4034], ["Si", 0.5, 0.8333, 0.4034], ["Si", 0.5, 0.3333, 0.4034], ["Si", 0.6667, 0.6667, 0.4034], ["Si", 0.8333, 0.0, 0.4034], ["Si", 0.6667, 0.1667, 0.4034], ["Si", 0.8333, 0.5, 0.4034], ["Si", 0.0, 0.8333, 0.4034], ["Si", 0.0, 0.3333, 0.4034], ["C", 1.0, 0.5, 0.3907], ["C", 0.1667, 0.8333, 0.3907], ["C", 0.0, 0.0, 0.3907], ["C", 0.1667, 0.3333, 0.3907], ["C", 0.3333, 0.6667, 0.3907], ["C", 0.3333, 0.1667, 0.3907], ["C", 0.5, 0.5, 0.3907], ["C", 0.6667, 0.8333, 0.3907], ["C", 0.5, 1.0, 0.3907], ["C", 0.6667, 0.3333, 0.3907], ["C", 0.8333, 0.6667, 0.3907], ["C", 0.8333, 0.1667, 0.3907], ["Si", 1.0, 0.5, 0.3522], ["Si", 0.1667, 0.8333, 0.3522], ["Si", 0.0, 0.0, 0.3522], ["Si", 0.1667, 0.3333, 0.3522], ["Si", 0.3333, 0.6667, 0.3522], ["Si", 0.3333, 0.1667, 0.3522], ["Si", 0.5, 0.5, 0.3522], ["Si", 0.6667, 0.8333, 0.3522], ["Si", 0.5, 1.0, 0.3522], ["Si", 0.6667, 0.3333, 0.3522], ["Si", 0.8333, 0.6667, 0.3522], ["Si", 0.8333, 0.1667, 0.3522], ["C", 0.1667, 0.6667, 0.3394], ["C", 0.3333, 0.0, 0.3394], ["C", 0.1667, 0.1667, 0.3394], ["C", 0.3333, 0.5, 0.3394], ["C", 0.5, 0.8333, 0.3394], ["C", 0.5, 0.3333, 0.3394], ["C", 0.6667, 0.6667, 0.3394], ["C", 0.8333, 0.0, 0.3394], ["C", 0.6667, 0.1667, 0.3394], ["C", 0.8333, 0.5, 0.3394], ["C", 0.0, 0.8333, 0.3394], ["C", 0.0, 0.3333, 0.3394], ["H", 0.1667, 0.6667, 0.3177], ["H", 0.3333, 0.0, 0.3177], ["H", 0.1667, 0.1667, 0.3177], ["H", 0.3333, 0.5, 0.3177], ["H", 0.5, 0.8333, 0.3177], ["H", 0.5, 0.3333, 0.3177], ["H", 0.6667, 0.6667, 0.3177], ["H", 0.8333, 0.0, 0.3177], ["H", 0.6667, 0.1667, 0.3177], ["H", 0.8333, 0.5, 0.3177], ["H", 0.0, 0.8333, 0.3177], ["H", 0.0, 0.3333, 0.3177], ["Si", 0.995, 0.4986, 0.0006], ["Si", 0.1649, 0.831, 0.9976], ["Si", 0.0046, 0.0027, 0.9987], ["Si", 0.169, 0.3381, 0.9993], ["Si", 0.3358, 0.674, 0.0], ["Si", 0.3348, 0.1771, 0.9993], ["Si", 0.5037, 0.5103, 0.0007], ["Si", 0.6662, 0.8398, 0.0001], ["Si", 0.5018, 0.0098, 0.9989], ["Si", 0.6693, 0.3439, 0.0011], ["Si", 0.8346, 0.672, 0.0014], ["Si", 0.8317, 0.1685, 0.0007], ["C", 0.1664, 0.6672, 0.0124], ["C", 0.3322, 0.0052, 0.0109], ["C", 0.1683, 0.1721, 0.0126], ["C", 0.3348, 0.5056, 0.0126], ["C", 0.5007, 0.8416, 0.0127], ["C", 0.5018, 0.3411, 0.0128], ["C", 0.6679, 0.6742, 0.0134], ["C", 0.835, 0.0029, 0.0122], ["C", 0.6676, 0.1744, 0.0129], ["C", 0.8328, 0.5052, 0.0141], ["C", 0.0026, 0.8361, 0.0125], ["C", 0.0007, 0.3333, 0.0127], ["Si", 0.1667, 0.667, 0.0507], ["Si", 0.3326, 0.0006, 0.0501], ["Si", 0.1668, 0.1674, 0.0508], ["Si", 0.3332, 0.5008, 0.051], ["Si", 0.4999, 0.835, 0.051], ["Si", 0.5002, 0.3344, 0.0512], ["Si", 0.6668, 0.6681, 0.0514], ["Si", 0.8339, 0.0003, 0.0508], ["Si", 0.6667, 0.168, 0.0512], ["Si", 0.8332, 0.5008, 0.0517], ["Si", 0.001, 0.834, 0.0508], ["Si", 0.0005, 0.3329, 0.051], ["C", 0.1667, 0.5, 0.0639], ["C", 0.3333, 0.8333, 0.0639], ["C", 0.1667, 1.0, 0.0639], ["C", 0.3333, 0.3333, 0.0639], ["C", 0.5, 0.6667, 0.0639], ["C", 0.5, 0.1667, 0.0639], ["C", 0.6667, 0.5, 0.0639], ["C", 0.8333, 0.8333, 0.0639], ["C", 0.6667, 1.0, 0.0639], ["C", 0.8333, 0.3333, 0.0639], ["C", 0.0, 0.6667, 0.0639], ["C", 0.0, 0.1667, 0.0639], ["Si", 0.1667, 0.5, 0.1023], ["Si", 0.3333, 0.8333, 0.1023], ["Si", 0.1667, 1.0, 0.1023], ["Si", 0.3333, 0.3333, 0.1023], ["Si", 0.5, 0.6667, 0.1023], ["Si", 0.5, 0.1667, 0.1023], ["Si", 0.6667, 0.5, 0.1023], ["Si", 0.8333, 0.8333, 0.1023], ["Si", 0.6667, 1.0, 0.1023], ["Si", 0.8333, 0.3333, 0.1023], ["Si", 0.0, 0.6667, 0.1023], ["Si", 0.0, 0.1667, 0.1023], ["C", 0.1667, 0.6667, 0.1152], ["C", 0.3333, 0.0, 0.1152], ["C", 0.1667, 0.1667, 0.1152], ["C", 0.3333, 0.5, 0.1152], ["C", 0.5, 0.8333, 0.1152], ["C", 0.5, 0.3333, 0.1152], ["C", 0.6667, 0.6667, 0.1152], ["C", 0.8333, 0.0, 0.1152], ["C", 0.6667, 0.1667, 0.1152], ["C", 0.8333, 0.5, 0.1152], ["C", 0.0, 0.8333, 0.1152], ["C", 0.0, 0.3333, 0.1152], ["Si", 0.1667, 0.6667, 0.1535], ["Si", 0.3333, 0.0, 0.1535], ["Si", 0.1667, 0.1667, 0.1535], ["Si", 0.3333, 0.5, 0.1535], ["Si", 0.5, 0.8333, 0.1535], ["Si", 0.5, 0.3333, 0.1535], ["Si", 0.6667, 0.6667, 0.1535], ["Si", 0.8333, 0.0, 0.1535], ["Si", 0.6667, 0.1667, 0.1535], ["Si", 0.8333, 0.5, 0.1535], ["Si", 0.0, 0.8333, 0.1535], ["Si", 0.0, 0.3333, 0.1535], ["C", 1.0, 0.5, 0.1662], ["C", 0.1667, 0.8333, 0.1662], ["C", 0.0, 0.0, 0.1662], ["C", 0.1667, 0.3333, 0.1662], ["C", 0.3333, 0.6667, 0.1662], ["C", 0.3333, 0.1667, 0.1662], ["C", 0.5, 0.5, 0.1662], ["C", 0.6667, 0.8333, 0.1662], ["C", 0.5, 1.0, 0.1662], ["C", 0.6667, 0.3333, 0.1662], ["C", 0.8333, 0.6667, 0.1662], ["C", 0.8333, 0.1667, 0.1662], ["Si", 1.0, 0.5, 0.2047], ["Si", 0.1667, 0.8333, 0.2047], ["Si", 0.0, 0.0, 0.2047], ["Si", 0.1667, 0.3333, 0.2047], ["Si", 0.3333, 0.6667, 0.2047], ["Si", 0.3333, 0.1667, 0.2047], ["Si", 0.5, 0.5, 0.2047], ["Si", 0.6667, 0.8333, 0.2047], ["Si", 0.5, 1.0, 0.2047], ["Si", 0.6667, 0.3333, 0.2047], ["Si", 0.8333, 0.6667, 0.2047], ["Si", 0.8333, 0.1667, 0.2047], ["C", 0.1667, 0.6667, 0.2175], ["C", 0.3333, 0.0, 0.2175], ["C", 0.1667, 0.1667, 0.2175], ["C", 0.3333, 0.5, 0.2175], ["C", 0.5, 0.8333, 0.2175], ["C", 0.5, 0.3333, 0.2175], ["C", 0.6667, 0.6667, 0.2175], ["C", 0.8333, 0.0, 0.2175], ["C", 0.6667, 0.1667, 0.2175], ["C", 0.8333, 0.5, 0.2175], ["C", 0.0, 0.8333, 0.2175], ["C", 0.0, 0.3333, 0.2175], ["H", 0.1667, 0.6667, 0.2392], ["H", 0.3333, 0.0, 0.2392], ["H", 0.1667, 0.1667, 0.2392], ["H", 0.3333, 0.5, 0.2392], ["H", 0.5, 0.8333, 0.2392], ["H", 0.5, 0.3333, 0.2392], ["H", 0.6667, 0.6667, 0.2392], ["H", 0.8333, 0.0, 0.2392], ["H", 0.6667, 0.1667, 0.2392], ["H", 0.8333, 0.5, 0.2392], ["H", 0.0, 0.8333, 0.2392], ["H", 0.0, 0.3333, 0.2392], ["O", 0.5433, 0.8778, 0.6856], ["Ba", 0.1802, 0.514, 0.6272], ["O", 0.216, 0.1645, 0.848], ["O", 0.6586, 0.6979, 0.9236], ["O", 0.7364, 0.0971, 0.8712], ["O", 0.9358, 0.9676, 0.7537], ["N", 0.887, 0.722, 0.8538], ["Ta", 0.6871, 0.2079, 0.9451], ["O", 0.4948, 0.8458, 0.9135], ["Ta", 0.1466, 0.5852, 0.7752], ["N", 0.4708, 0.6296, 0.6426], ["O", 0.7982, 0.1731, 0.5908], ["O", 0.4815, 0.8443, 0.8553], ["O", 0.8079, 0.1571, 0.9672], ["Ba", 0.946, 0.0979, 0.9294], ["Ta", 0.3646, 0.3198, 0.6151], ["O", 0.5484, 0.6061, 0.7005], ["Ta", 0.5454, 0.9904, 0.881], ["N", 0.8116, 0.6687, 0.7948], ["O", 0.1809, 0.3297, 0.5915], ["Ba", 0.4288, 0.4739, 0.7682], ["N", 0.8397, 0.5821, 0.9124], ["O", 0.6695, 0.3531, 0.9661], ["Ba", 0.4593, 0.9353, 0.6074], ["Ta", 0.817, 0.4888, 0.7945], ["N", 0.8035, 0.6608, 0.5953], ["Ta", 0.9638, 0.7479, 0.8899], ["Ta", 0.5049, 0.7235, 0.9394], ["O", 0.6281, 0.7626, 0.7668], ["O", 0.1407, 0.7531, 0.8912], ["O", 0.9145, 0.4604, 0.6521], ["Ba", 0.1124, 0.5688, 0.9324], ["O", 0.5109, 0.5235, 0.967], ["N", 0.0165, 0.5978, 0.8087], ["Ta", 0.7315, 0.3096, 0.7458], ["O", 0.2169, 0.2751, 0.6426], ["O", 0.5596, 0.1209, 0.9149], ["Ta", 0.5929, 0.7316, 0.6707], ["O", 0.2091, 0.5152, 0.7464], ["O", 0.9951, 0.503, 0.5914], ["O", 0.9403, 0.2441, 0.685], ["O", 0.3541, 0.6853, 0.9665], ["O", 0.4331, 0.0701, 0.7073], ["Ba", 0.4768, 0.828, 0.7379], ["O", 0.1865, 0.3477, 0.9657], ["N", 0.9115, 0.4215, 0.7642], ["N", 0.466, 0.0972, 0.8619], ["O", 0.2189, 0.2247, 0.9162], ["Ta", 0.4847, 0.0147, 0.676], ["O", 0.3607, 0.5362, 0.924], ["Ba", 0.03, 0.2358, 0.735], ["Ta", 0.6988, 0.5584, 0.9384], ["O", 0.3344, 0.6775, 0.5899], ["O", 0.8365, 0.2988, 0.9208], ["Ba", 0.3856, 0.3381, 0.6865], ["O", 0.6367, 0.3817, 0.7664], ["O", 0.5269, 0.3912, 0.9233], ["Ba", 0.033, 0.8199, 0.6272], ["O", 0.8175, 0.6593, 0.9685], ["Ba", 0.9242, 0.1017, 0.6272], ["Ta", 0.9908, 0.7631, 0.8207], ["Ta", 0.6479, 0.6892, 0.6135], ["N", 0.4977, 0.4962, 0.5929], ["O", 0.7502, 0.3607, 0.7084], ["O", 0.3458, 0.2107, 0.9662], ["O", 0.1944, 0.8649, 0.8352], ["O", 0.5052, 0.3456, 0.6406], ["O", 0.3305, 0.9249, 0.6527], ["Ba", 0.6192, 0.0789, 0.8107], ["O", 0.2698, 0.2607, 0.738], ["N", 0.6566, 0.8403, 0.5926], ["O", 0.1926, 0.8424, 0.5899], ["O", 0.0252, 0.9397, 0.8048], ["O", 0.0063, 0.9966, 0.592], ["O", 0.6499, 0.8372, 0.9667], ["Ba", 0.2714, 0.0025, 0.9298], ["O", 0.9952, 0.9279, 0.8992], ["N", 0.7625, 0.7932, 0.6481], ["O", 0.7258, 0.3583, 0.8222], ["Ba", 0.2203, 0.0262, 0.7592], ["O", 0.9644, 0.4731, 0.9692], ["Ta", 0.8145, 0.8586, 0.7817], ["Ba", 0.6945, 0.3588, 0.877], ["Ba", 0.7274, 0.3793, 0.6112], ["O", 0.6615, 0.1176, 0.7539], ["O", 0.3898, 0.1259, 0.8033], ["Ba", 0.236, 0.6441, 0.8484], ["O", 0.2402, 0.7787, 0.7652], ["O", 0.1647, 0.8149, 0.9652], ["O", 0.7934, 0.9803, 0.8061], ["O", 0.5182, 0.0362, 0.9659], ["O", 0.2644, 0.5651, 0.8001], ["N", 0.6535, 0.1645, 0.6573], ["Ba", 0.9432, 0.0379, 0.8511], ["Ta", 0.3401, 0.3565, 0.9403], ["N", 0.3653, 0.1733, 0.5927], ["Ta", 0.8187, 0.3116, 0.6762], ["Ta", 0.3126, 0.0714, 0.8377], ["O", 0.0161, 0.0051, 0.9665]]}, "structure_after_r2scan": {"lattice_angstrom": [[9.228, 5.328, 0.0], [-9.228, 5.328, 0.0], [0.0, 0.0, 49.207]], "sites_fractional": [["Si", 0.0042, 0.5003, 0.559], ["Si", 0.1665, 0.8292, 0.5578], ["Si", 0.0026, 0.9998, 0.559], ["Si", 0.1703, 0.3324, 0.5593], ["Si", 0.3305, 0.6653, 0.5579], ["Si", 0.335, 0.1662, 0.5588], ["Si", 0.4999, 0.502, 0.5578], ["Si", 0.669, 0.8365, 0.5586], ["Si", 0.4974, 0.9991, 0.546], ["Si", 0.6636, 0.3357, 0.5477], ["Si", 0.8295, 0.6687, 0.5602], ["Si", 0.8319, 0.1685, 0.5586], ["C", 0.1656, 0.6649, 0.544], ["C", 0.331, 0.9998, 0.5435], ["C", 0.1688, 0.1661, 0.5451], ["C", 0.3331, 0.5003, 0.5447], ["C", 0.5007, 0.8335, 0.5439], ["C", 0.4968, 0.3337, 0.5434], ["C", 0.6663, 0.6685, 0.5446], ["C", 0.8347, 0.0029, 0.5454], ["C", 0.6664, 0.1681, 0.5428], ["C", 0.8343, 0.5012, 0.5455], ["C", 0.9993, 0.8312, 0.5455], ["C", 0.001, 0.3324, 0.5457], ["Si", 0.1658, 0.6651, 0.5063], ["Si", 0.3307, 0.9995, 0.5049], ["Si", 0.1668, 0.1666, 0.5068], ["Si", 0.3326, 0.4998, 0.5066], ["Si", 0.4997, 0.8314, 0.505], ["Si", 0.4981, 0.3339, 0.5049], ["Si", 0.6672, 0.6678, 0.5065], ["Si", 0.8349, 0.0006, 0.5068], ["Si", 0.668, 0.1671, 0.5037], ["Si", 0.8345, 0.5019, 0.5057], ["Si", 0.9988, 0.8324, 0.5069], ["Si", 0.0016, 0.3329, 0.507], ["C", 0.1667, 0.5, 0.4931], ["C", 0.3333, 0.8333, 0.4931], ["C", 0.1667, 1.0, 0.4931], ["C", 0.3333, 0.3333, 0.4931], ["C", 0.5, 0.6667, 0.4931], ["C", 0.5, 0.1667, 0.4931], ["C", 0.6667, 0.5, 0.4931], ["C", 0.8333, 0.8333, 0.4931], ["C", 0.6667, 1.0, 0.4931], ["C", 0.8333, 0.3333, 0.4931], ["C", 0.0, 0.6667, 0.4931], ["C", 0.0, 0.1667, 0.4931], ["Si", 0.1667, 0.5, 0.4546], ["Si", 0.3333, 0.8333, 0.4546], ["Si", 0.1667, 1.0, 0.4546], ["Si", 0.3333, 0.3333, 0.4546], ["Si", 0.5, 0.6667, 0.4546], ["Si", 0.5, 0.1667, 0.4546], ["Si", 0.6667, 0.5, 0.4546], ["Si", 0.8333, 0.8333, 0.4546], ["Si", 0.6667, 1.0, 0.4546], ["Si", 0.8333, 0.3333, 0.4546], ["Si", 0.0, 0.6667, 0.4546], ["Si", 0.0, 0.1667, 0.4546], ["C", 0.1667, 0.6667, 0.4418], ["C", 0.3333, 0.0, 0.4418], ["C", 0.1667, 0.1667, 0.4418], ["C", 0.3333, 0.5, 0.4418], ["C", 0.5, 0.8333, 0.4418], ["C", 0.5, 0.3333, 0.4418], ["C", 0.6667, 0.6667, 0.4418], ["C", 0.8333, 0.0, 0.4418], ["C", 0.6667, 0.1667, 0.4418], ["C", 0.8333, 0.5, 0.4418], ["C", 0.0, 0.8333, 0.4418], ["C", 0.0, 0.3333, 0.4418], ["Si", 0.1667, 0.6667, 0.4034], ["Si", 0.3333, 0.0, 0.4034], ["Si", 0.1667, 0.1667, 0.4034], ["Si", 0.3333, 0.5, 0.4034], ["Si", 0.5, 0.8333, 0.4034], ["Si", 0.5, 0.3333, 0.4034], ["Si", 0.6667, 0.6667, 0.4034], ["Si", 0.8333, 0.0, 0.4034], ["Si", 0.6667, 0.1667, 0.4034], ["Si", 0.8333, 0.5, 0.4034], ["Si", 0.0, 0.8333, 0.4034], ["Si", 0.0, 0.3333, 0.4034], ["C", 1.0, 0.5, 0.3907], ["C", 0.1667, 0.8333, 0.3907], ["C", 0.0, 0.0, 0.3907], ["C", 0.1667, 0.3333, 0.3907], ["C", 0.3333, 0.6667, 0.3907], ["C", 0.3333, 0.1667, 0.3907], ["C", 0.5, 0.5, 0.3907], ["C", 0.6667, 0.8333, 0.3907], ["C", 0.5, 1.0, 0.3907], ["C", 0.6667, 0.3333, 0.3907], ["C", 0.8333, 0.6667, 0.3907], ["C", 0.8333, 0.1667, 0.3907], ["Si", 1.0, 0.5, 0.3522], ["Si", 0.1667, 0.8333, 0.3522], ["Si", 0.0, 0.0, 0.3522], ["Si", 0.1667, 0.3333, 0.3522], ["Si", 0.3333, 0.6667, 0.3522], ["Si", 0.3333, 0.1667, 0.3522], ["Si", 0.5, 0.5, 0.3522], ["Si", 0.6667, 0.8333, 0.3522], ["Si", 0.5, 1.0, 0.3522], ["Si", 0.6667, 0.3333, 0.3522], ["Si", 0.8333, 0.6667, 0.3522], ["Si", 0.8333, 0.1667, 0.3522], ["C", 0.1667, 0.6667, 0.3394], ["C", 0.3333, 0.0, 0.3394], ["C", 0.1667, 0.1667, 0.3394], ["C", 0.3333, 0.5, 0.3394], ["C", 0.5, 0.8333, 0.3394], ["C", 0.5, 0.3333, 0.3394], ["C", 0.6667, 0.6667, 0.3394], ["C", 0.8333, 0.0, 0.3394], ["C", 0.6667, 0.1667, 0.3394], ["C", 0.8333, 0.5, 0.3394], ["C", 0.0, 0.8333, 0.3394], ["C", 0.0, 0.3333, 0.3394], ["H", 0.1667, 0.6667, 0.3177], ["H", 0.3333, 0.0, 0.3177], ["H", 0.1667, 0.1667, 0.3177], ["H", 0.3333, 0.5, 0.3177], ["H", 0.5, 0.8333, 0.3177], ["H", 0.5, 0.3333, 0.3177], ["H", 0.6667, 0.6667, 0.3177], ["H", 0.8333, 0.0, 0.3177], ["H", 0.6667, 0.1667, 0.3177], ["H", 0.8333, 0.5, 0.3177], ["H", 0.0, 0.8333, 0.3177], ["H", 0.0, 0.3333, 0.3177], ["Si", 0.996, 0.4977, 0.0005], ["Si", 0.1649, 0.8287, 0.9981], ["Si", 0.004, 0.9993, 0.9993], ["Si", 0.1691, 0.3342, 0.9998], ["Si", 0.3337, 0.6687, 0.0002], ["Si", 0.3333, 0.1702, 0.9997], ["Si", 0.5019, 0.505, 0.0007], ["Si", 0.6657, 0.8347, 0.0002], ["Si", 0.5009, 0.0048, 0.9993], ["Si", 0.6695, 0.3387, 0.0008], ["Si", 0.8334, 0.6673, 0.001], ["Si", 0.8327, 0.1647, 0.0007], ["C", 0.1664, 0.6647, 0.0125], ["C", 0.3326, 0.0016, 0.0114], ["C", 0.168, 0.1684, 0.0129], ["C", 0.3345, 0.5021, 0.0128], ["C", 0.5, 0.8371, 0.0124], ["C", 0.5016, 0.3366, 0.0123], ["C", 0.667, 0.6696, 0.0131], ["C", 0.8341, 0.9992, 0.0123], ["C", 0.668, 0.1704, 0.0127], ["C", 0.8322, 0.5015, 0.0139], ["C", 0.001, 0.8322, 0.0126], ["C", 0.0007, 0.3312, 0.0124], ["Si", 0.1666, 0.6664, 0.0508], ["Si", 0.3327, 1.0, 0.0504], ["Si", 0.1667, 0.1668, 0.051], ["Si", 0.3333, 0.5002, 0.0511], ["Si", 0.4997, 0.8342, 0.0509], ["Si", 0.5003, 0.3339, 0.0511], ["Si", 0.6667, 0.6673, 0.0513], ["Si", 0.8336, 0.9996, 0.0509], ["Si", 0.6668, 0.1675, 0.0512], ["Si", 0.833, 0.5002, 0.0516], ["Si", 0.0004, 0.833, 0.0508], ["Si", 0.0004, 0.3325, 0.0509], ["C", 0.1667, 0.5, 0.0639], ["C", 0.3333, 0.8333, 0.0639], ["C", 0.1667, 1.0, 0.0639], ["C", 0.3333, 0.3333, 0.0639], ["C", 0.5, 0.6667, 0.0639], ["C", 0.5, 0.1667, 0.0639], ["C", 0.6667, 0.5, 0.0639], ["C", 0.8333, 0.8333, 0.0639], ["C", 0.6667, 1.0, 0.0639], ["C", 0.8333, 0.3333, 0.0639], ["C", 0.0, 0.6667, 0.0639], ["C", 0.0, 0.1667, 0.0639], ["Si", 0.1667, 0.5, 0.1023], ["Si", 0.3333, 0.8333, 0.1023], ["Si", 0.1667, 1.0, 0.1023], ["Si", 0.3333, 0.3333, 0.1023], ["Si", 0.5, 0.6667, 0.1023], ["Si", 0.5, 0.1667, 0.1023], ["Si", 0.6667, 0.5, 0.1023], ["Si", 0.8333, 0.8333, 0.1023], ["Si", 0.6667, 1.0, 0.1023], ["Si", 0.8333, 0.3333, 0.1023], ["Si", 0.0, 0.6667, 0.1023], ["Si", 0.0, 0.1667, 0.1023], ["C", 0.1667, 0.6667, 0.1152], ["C", 0.3333, 0.0, 0.1152], ["C", 0.1667, 0.1667, 0.1152], ["C", 0.3333, 0.5, 0.1152], ["C", 0.5, 0.8333, 0.1152], ["C", 0.5, 0.3333, 0.1152], ["C", 0.6667, 0.6667, 0.1152], ["C", 0.8333, 0.0, 0.1152], ["C", 0.6667, 0.1667, 0.1152], ["C", 0.8333, 0.5, 0.1152], ["C", 0.0, 0.8333, 0.1152], ["C", 0.0, 0.3333, 0.1152], ["Si", 0.1667, 0.6667, 0.1535], ["Si", 0.3333, 0.0, 0.1535], ["Si", 0.1667, 0.1667, 0.1535], ["Si", 0.3333, 0.5, 0.1535], ["Si", 0.5, 0.8333, 0.1535], ["Si", 0.5, 0.3333, 0.1535], ["Si", 0.6667, 0.6667, 0.1535], ["Si", 0.8333, 0.0, 0.1535], ["Si", 0.6667, 0.1667, 0.1535], ["Si", 0.8333, 0.5, 0.1535], ["Si", 0.0, 0.8333, 0.1535], ["Si", 0.0, 0.3333, 0.1535], ["C", 1.0, 0.5, 0.1662], ["C", 0.1667, 0.8333, 0.1662], ["C", 0.0, 0.0, 0.1662], ["C", 0.1667, 0.3333, 0.1662], ["C", 0.3333, 0.6667, 0.1662], ["C", 0.3333, 0.1667, 0.1662], ["C", 0.5, 0.5, 0.1662], ["C", 0.6667, 0.8333, 0.1662], ["C", 0.5, 1.0, 0.1662], ["C", 0.6667, 0.3333, 0.1662], ["C", 0.8333, 0.6667, 0.1662], ["C", 0.8333, 0.1667, 0.1662], ["Si", 1.0, 0.5, 0.2047], ["Si", 0.1667, 0.8333, 0.2047], ["Si", 0.0, 0.0, 0.2047], ["Si", 0.1667, 0.3333, 0.2047], ["Si", 0.3333, 0.6667, 0.2047], ["Si", 0.3333, 0.1667, 0.2047], ["Si", 0.5, 0.5, 0.2047], ["Si", 0.6667, 0.8333, 0.2047], ["Si", 0.5, 1.0, 0.2047], ["Si", 0.6667, 0.3333, 0.2047], ["Si", 0.8333, 0.6667, 0.2047], ["Si", 0.8333, 0.1667, 0.2047], ["C", 0.1667, 0.6667, 0.2175], ["C", 0.3333, 0.0, 0.2175], ["C", 0.1667, 0.1667, 0.2175], ["C", 0.3333, 0.5, 0.2175], ["C", 0.5, 0.8333, 0.2175], ["C", 0.5, 0.3333, 0.2175], ["C", 0.6667, 0.6667, 0.2175], ["C", 0.8333, 0.0, 0.2175], ["C", 0.6667, 0.1667, 0.2175], ["C", 0.8333, 0.5, 0.2175], ["C", 0.0, 0.8333, 0.2175], ["C", 0.0, 0.3333, 0.2175], ["H", 0.1667, 0.6667, 0.2392], ["H", 0.3333, 0.0, 0.2392], ["H", 0.1667, 0.1667, 0.2392], ["H", 0.3333, 0.5, 0.2392], ["H", 0.5, 0.8333, 0.2392], ["H", 0.5, 0.3333, 0.2392], ["H", 0.6667, 0.6667, 0.2392], ["H", 0.8333, 0.0, 0.2392], ["H", 0.6667, 0.1667, 0.2392], ["H", 0.8333, 0.5, 0.2392], ["H", 0.0, 0.8333, 0.2392], ["H", 0.0, 0.3333, 0.2392], ["O", 0.5133, 0.8091, 0.6863], ["Ba", 0.1899, 0.525, 0.6275], ["O", 0.2211, 0.1125, 0.8456], ["O", 0.6584, 0.6774, 0.9239], ["O", 0.7442, 0.0527, 0.8722], ["O", 0.9333, 0.8959, 0.7529], ["N", 0.8999, 0.6798, 0.8539], ["Ta", 0.6856, 0.1911, 0.9451], ["O", 0.4997, 0.8204, 0.9139], ["Ta", 0.1495, 0.518, 0.7773], ["N", 0.4628, 0.5724, 0.6416], ["O", 0.7952, 0.1724, 0.5904], ["O", 0.4933, 0.8062, 0.8556], ["O", 0.8115, 0.1491, 0.9669], ["Ba", 0.896, 0.0155, 0.9295], ["Ta", 0.371, 0.3201, 0.6165], ["O", 0.5517, 0.5599, 0.6996], ["Ta", 0.5523, 0.9535, 0.8815], ["N", 0.8174, 0.6078, 0.7955], ["O", 0.183, 0.3322, 0.5924], ["Ba", 0.4236, 0.4004, 0.7716], ["N", 0.8299, 0.5479, 0.9124], ["O", 0.6702, 0.3427, 0.9653], ["Ba", 0.462, 0.9469, 0.6072], ["Ta", 0.8232, 0.4281, 0.7959], ["N", 0.811, 0.6593, 0.5948], ["Ta", 0.9705, 0.7047, 0.8905], ["Ta", 0.4999, 0.6954, 0.9408], ["O", 0.6287, 0.6912, 0.7682], ["O", 0.1404, 0.6971, 0.8919], ["O", 0.9056, 0.3842, 0.6527], ["Ba", 0.0974, 0.5005, 0.931], ["O", 0.5055, 0.5138, 0.9664], ["N", 0.0227, 0.5379, 0.81], ["Ta", 0.7359, 0.2502, 0.7466], ["O", 0.2165, 0.2492, 0.6434], ["O", 0.5626, 0.0942, 0.9139], ["Ta", 0.582, 0.6811, 0.6697], ["O", 0.2121, 0.4458, 0.7487], ["O", 0.9997, 0.5022, 0.5915], ["O", 0.9011, 0.1633, 0.6888], ["O", 0.3503, 0.6709, 0.9664], ["O", 0.4005, 0.9975, 0.7086], ["Ba", 0.4806, 0.7581, 0.7388], ["O", 0.1877, 0.3414, 0.9662], ["N", 0.917, 0.359, 0.7655], ["N", 0.4693, 0.0528, 0.8604], ["O", 0.1965, 0.2021, 0.917], ["Ta", 0.4549, 0.9459, 0.6773], ["O", 0.3576, 0.5138, 0.9234], ["Ba", 0.026, 0.1662, 0.7362], ["Ta", 0.6941, 0.534, 0.9389], ["O", 0.3403, 0.6831, 0.5901], ["O", 0.8327, 0.2744, 0.9198], ["Ba", 0.3904, 0.2914, 0.6872], ["O", 0.643, 0.3194, 0.7683], ["O", 0.5171, 0.3671, 0.9236], ["Ba", 0.0411, 0.8371, 0.6264], ["O", 0.8129, 0.6486, 0.9679], ["Ba", 0.9304, 0.1097, 0.6261], ["Ta", 0.0014, 0.7085, 0.821], ["Ta", 0.6522, 0.6796, 0.6118], ["N", 0.502, 0.4911, 0.5922], ["O", 0.7434, 0.3118, 0.7098], ["O", 0.3401, 0.1937, 0.9662], ["O", 0.2056, 0.8087, 0.8344], ["O", 0.5087, 0.3225, 0.6403], ["O", 0.3076, 0.8614, 0.652], ["Ba", 0.6227, 0.0176, 0.8123], ["O", 0.2701, 0.1968, 0.7389], ["N", 0.6568, 0.8363, 0.5931], ["O", 0.1931, 0.8416, 0.5898], ["O", 0.0327, 0.8807, 0.8041], ["O", 0.0053, 0.9977, 0.5916], ["O", 0.6502, 0.8255, 0.9665], ["Ba", 0.2723, 0.9819, 0.9297], ["O", 0.0058, 0.8877, 0.8991], ["N", 0.7546, 0.7682, 0.6476], ["O", 0.7308, 0.3006, 0.8237], ["Ba", 0.2261, 0.958, 0.7567], ["O", 0.9684, 0.4783, 0.9689], ["Ta", 0.8177, 0.793, 0.7819], ["Ba", 0.6761, 0.3214, 0.8776], ["Ba", 0.7425, 0.3816, 0.6128], ["O", 0.6652, 0.0568, 0.7532], ["O", 0.3955, 0.0676, 0.8013], ["Ba", 0.2501, 0.5953, 0.8513], ["O", 0.2464, 0.7102, 0.7667], ["O", 0.1674, 0.8161, 0.9658], ["O", 0.7969, 0.917, 0.806], ["O", 0.5175, 0.0284, 0.966], ["O", 0.2637, 0.4943, 0.8028], ["N", 0.6212, 0.1024, 0.6596], ["Ba", 0.949, 0.9863, 0.8516], ["Ta", 0.3272, 0.3307, 0.9404], ["N", 0.3628, 0.1739, 0.5927], ["Ta", 0.795, 0.2443, 0.6777], ["Ta", 0.3163, 0.0169, 0.8357], ["O", 0.0148, 0.0002, 0.9671]]}, "definitions": "The barrier for holes is the channel's valence edge less the insulator's, and that for electrons is the insulator's conduction edge less the channel's. By our own rule, the glass's valence edge passes over one filled level for every 20 anions, which in oxides usually puts it 0.2 to 0.7 eV under the highest, and with nitrogen can put it further. Its conduction edge passes over up to as many empty levels that are spread over fewer than ten atoms.", "run_times": ["r²SCAN and HSE06 on the channel's crystal (8 atoms): 8 s on 16 vCPUs (Intel Xeon).", "melt, quench and vibrations of the glass with PET-MAD, 6 runs (93 atoms): 773 to 3,819 s each on 4 vCPUs (AMD EPYC, Intel Xeon).", "r²SCAN relaxation of the glass in the DFT code, 6 runs (93 atoms): 289 to 1,192 s each on 16 vCPUs (Intel Xeon).", "levels of the glass in the DFT code, once with HSE06 and twice with dielectric-dependent PBE0, 6 runs (93 atoms): 392 to 737 s each on 16 vCPUs (Intel Xeon).", "melt and quench of the insulator on the channel with PET-MAD, 10 runs (267 atoms): 1,171 to 1,638 s each on 16 vCPUs (AMD EPYC).", "r²SCAN relaxation of the stack in the DFT code, 10 runs (363 atoms): 217 to 881 s each on 16 vCPUs (Intel Xeon)."]}